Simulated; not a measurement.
{"formula": "V2MoZn", "space_group": "Cmmm", "property": "magnetic ground state among collinear orders", "method": {"name": "r²SCAN", "program": "dft", "known_error": "On metals of V to Ni other than oxides and halides in our tests, it told rightly whether a magnet has a net moment or is an antiferromagnet in 82 of 96, made strong magnets' net moments 14% too large on average, and gave moments to 13 of 22 that have no magnetic order. Its competing phases and elements may have used any of our builds. Put on one zero, their energies agreed within 0.13 meV per atom in nine of ten, but about one magnetic run in fifty ended in another state."}, "notes": ["The moments are spins alone, and a site's is that within a sphere whose radius is about 0.4 of its atom's shortest bond.", "Plain r²SCAN's moments in the antiferromagnetic metals that we tested were about right where the measured ones are large, but 1 to 2 μB too high where those are about 2 μB or less. Plain r²SCAN also gives moments, small or large, to many metals that have no magnetic order."], "caution": "Some of these results are doubtful; see the notes after them.", "structure": {"cell": {"a": 3.154, "b": 4.145, "c": 8.746}, "sites": [["V", "4k", 0, 0, 0.2526], ["Mo", "2b", 0.5, 0, 0], ["Zn", "2c", 0.5, 0, 0.5]], "relaxed_in": "r²SCAN", "starting_structure": "a calculated one from the Alexandria database"}, "values": {"magnetic_order": "antiferromagnetic", "kind_of_order_is_decided_in_this_method": true, "net_moment_μB_per_formula_unit": 0.0, "site_moments_μB": {"V": [1.24, -1.24]}, "list_of_orders": [{"order": "the ground state's order (spins opposed in all of the V–V pairs at 2.60 Å and all at 4.33 Å)", "energy_meV_per_magnetic_atom": -43}, {"order": "spins opposed in all of the V–V pairs at 2.60 Å and none at 4.33 Å (0.8 μB on V)", "energy_meV_per_magnetic_atom": -8.9}, {"order": "no moments", "energy_meV_per_magnetic_atom": 0}]}, "ground_state": {"method": "r²SCAN", "program": "dft", "energy_above_hull_meV_per_atom": 76}, "notes_on_the_results": {"notes": ["By their coarse meshes of k-points, the list's energies can be several meV off.", "Spins are opposed in all of the V–V pairs at 2.60 Å and in none at 3.15 Å. The spins form alternating (011) layers, 1.9 Å apart.", "This is the lowest state found from 20 collinear starts. The list's distances and energies, per V, are from rougher runs with fewer k-points, on one structure close to the final one. With the two compared states relaxed and with the full k-points, this state lies 34 meV per V below the state without moments."]}}